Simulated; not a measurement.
{"formula": "Y2PtAu", "space_group": "P2_1/m", "property": "Mössbauer parameters", "of": {"nucleus": "197Au"}, "method": {"name": "r²SCAN", "program": "dft", "known_error": "Those of linear gold(I) were 11 to 38% too small, and those of square-planar gold(III) up to 1.9 mm/s off, most of all where the measured one is near zero."}, "notes": ["Spin–orbit coupling is left out, which can move the gradients at and beside Pt and Au. In our tests it moved some heavy elements' by next to nothing, and Bi's in Bi₂Se₃ by over half.", "Where the asymmetry is near 1, the signs and Vzz's axis say little.", "The line was fitted to shifts from −1.47 to +2.45 mm/s, so one outside that range may be further off."], "caution": "The crystal's structure or ground state is in some doubt; see the notes after the results.", "values": {"sites": {"Au": {"isomer_shift_mm_per_s": null, "quadrupole_splitting_mm_per_s": 1.91, "Vzz_1e21_V_per_m2": 16.3, "asymmetry": 0.82, "Vzz_axis": "along c"}}}, "structure": {"cell": {"a": 5.683, "b": 4.557, "c": 7.541, "beta": 109.91}, "sites": [["Y", "2e", 0.2174, 0.25, 0.4346], ["Y", "2e", 0.2317, 0.25, 0.9269], ["Pt", "2e", 0.671, 0.25, 0.2927], ["Au", "2e", 0.679, 0.25, 0.7928]], "relaxed_in": "r²SCAN", "starting_structure": "a calculated one from the Alexandria database"}, "ground_state": {"method": "r²SCAN", "program": "dft", "energy_above_hull_meV_per_atom": 0, "magnetic_order": "none"}, "notes_on_the_results": {"notes": ["The parameters are for atoms at rest. Velocities are for the γ ray of 77.3 keV. The splitting has the sign of eQVzz, for the ground level's tabulated quadrupole moment Q of +547 mb (Stone, IAEA, INDC(NDS)-0833, 2021).", "At Au the isomer shift comes out as +6.86 mm/s.", "By Löwdin's projections in the DFT code, Au's d orbitals hold 9.58 electrons, and dxy + dx²−y² − (dxz + dyz)/2 − dz² is −0.02, with z along the axis of Vzz. These counts move charge from anions to cations, so they compare only between sites with like neighbours, and to about 0.03 electron. A positive imbalance makes Vzz more positive, but uneven p orbitals, which aren't counted, often outweigh it.", "The isomer shift is against a source in Pt, from the density at the nucleus by a straight line that is fitted to the measured shifts of 12 sites. It misses those by nearly a fifth of their range, so the shift isn't given as a value.", "The remaining notes are on the crystal's structure and ground state.", "Learned potentials relaxed some other structures of this formula and put them higher, and DFT didn't calculate them, so one may still be lower."]}, "run_times": {"this_property": ["r²SCAN single point with electric field gradients (8 atoms, 2,112 k-points): 2.7 min on 16 vCPUs (Intel Xeon).", "r²SCAN single point with electric field gradients on a coarser k-mesh as a check (8 atoms, 1,080 k-points): 2.7 min on 4 vCPUs (Intel Xeon).", "r²SCAN single point (8 atoms, 490 k-points): 13 s on 16 vCPUs (AMD EPYC).", "Together these used 57 vCPU-minutes."]}}